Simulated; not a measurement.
{"material": "amorphous As₄₆Te₅₄", "family": "selector and phase-change alloys", "design": {"base": "Te", "second": "As", "second_percent": 46, "third": null, "third_percent": 0, "fourth": null, "fourth_percent": 0}, "nominal_atomic_percent": {"As": 46.0, "Te": 54.0}, "method": "One cell of this glass. A learned potential (a NEP) made a melt of about 100 atoms at 1400 K. The DFT code then cooled it on r²SCAN+rVV10's own forces, from 1200 to 300 K at 14 K/ps under 0.3 GPa, at Γ, with large-core PAW datasets, a cutoff of 300 eV, a smearing of 0.15 eV, steps of 12 fs and a loose convergence of the electrons. It then relaxed the atoms and the volume at 0 K, with its usual datasets. One cell's values scatter about the glass's. The load was chosen to bring six trial glasses near their measured densities when a learned potential cooled them. So fast a quench leaves more disorder than a real glass has, and the composition may really crystallise or unmix. The DFT code calculated the cells in r²SCAN+rVV10 at Γ, without spin. A cell counts as relaxed if no force is over 0.15 eV/Å. A learned potential proposes how the ions follow a strain or a field, and directions in which it slides are pinned. That can leave one cell's modulus a fifth too high. The moduli are Voigt's averages, an upper bound. Neighbours are counted within 0.4 Å of the sum of their covalent radii but not across four-membered rings, and their means are over the atoms. The mean bond length averages each kind of bond's median. The formation energy is from the elements' crystals, in the same build and at the same cutoff but on their own k-meshes, with no correction. The electrons' responses are plain r²SCAN's. ε∞ and the Born charges are by perturbation theory, on a shifted 2×2×2 mesh. The spectrum is the DFT code's, of independent electrons on a 2×2×2 mesh, with the empty bands raised by HSE06's shift. Tauc's line is fitted where α is 100,000 to 400,000 per cm. The index is at 1550 nm, from that spectrum alone. The index leaves out the defects' absorption, below the Tauc gap or under 0.25 eV in r²SCAN. From that cut up to the foot of the range of Tauc's fit, or to 0.2 eV above the cut if that is higher, ε₂ is capped by a curve of Tauc's form, (1 − cut/E)², which is scaled to meet the spectrum there, so that ε₂ falls to zero with no step. That shape is a choice. The cut, and the share of ε₂ that the cap keeps, are the whole glass's. A nearly gapless cell's index can be a fifth from the others'. In plain r²SCAN this cell's gap is 0.64 eV at Γ, but 0.40 eV on the spectrum's mesh, so a gap at Γ overstates its band gap.", "check_against_measurements": "None of these values has been checked against measurements.", "atoms_in_the_cell": {"As": 46, "Te": 54}, "density_g_per_cm3": 5.224, "youngs_modulus_gpa": null, "mean_coordination": 2.5, "mean_bond_length_angstrom": 2.624, "formation_energy_ev_per_atom": 0.116, "static_dielectric_constant": 19.588, "refractive_index": 3.94, "tauc_gap_ev": 0.815, "bulk_modulus_gpa": null, "shear_modulus_gpa": null, "electronic_dielectric_constant": 14.277, "hse06_gap_between_levels_at_gamma_ev": 0.942, "failures": [], "structure_relaxed_by_dft": {"cubic_cell_side_angstrom": 14.866, "positions_angstrom": {"As": [[5.793, 2.048, 5.041], [11.044, 2.737, 8.676], [1.305, 13.111, 4.15], [11.078, 1.284, 2.99], [9.891, 5.906, 10.658], [2.487, 0.355, 3.553], [1.73, 9.846, 9.338], [8.154, 8.387, 8.884], [9.655, 2.617, 4.554], [8.898, 8.427, 2.228], [1.368, 14.66, 11.279], [8.807, 3.573, 7.872], [6.56, 6.764, 11.893], [8.65, 7.975, 11.285], [1.92, 10.484, 11.731], [6.361, 14.774, 14.653], [9.933, 12.17, 8.84], [3.775, 8.196, 6.054], [10.319, 13.222, 3.077], [1.002, 1.738, 4.995], [12.028, 3.381, 12.763], [5.396, 6.192, 2.968], [14.671, 11.747, 11.483], [5.461, 4.193, 14.43], [10.434, 4.955, 1.552], [14.439, 14.56, 5.337], [2.112, 2.192, 14.779], [3.222, 4.927, 2.801], [12.655, 8.129, 2.434], [12.85, 4.469, 10.686], [7.499, 12.323, 8.443], [6.211, 5.746, 9.64], [0.626, 13.25, 13.248], [5.797, 3.877, 6.726], [0.023, 8.767, 14.181], [2.329, 1.925, 7.092], [0.285, 1.727, 12.339], [11.538, 11.048, 2.636], [6.557, 9.779, 14.863], [10.689, 12.645, 5.608], [11.438, 4.992, 5.4], [12.011, 14.686, 10.652], [6.413, 10.128, 9.014], [8.116, 4.24, 10.186], [4.965, 8.679, 11.776], [10.618, 6.854, 3.123]], "Te": [[12.407, 3.54, 2.58], [9.748, 5.911, 7.221], [12.55, 2.857, 6.487], [4.177, 8.861, 14.324], [9.053, 10.618, 5.372], [14.496, 6.814, 3.794], [6.612, 10.698, 12.369], [0.501, 10.288, 1.448], [3.256, 4.215, 6.152], [8.001, 13.731, 12.794], [4.544, 3.769, 10.315], [8.261, 3.919, 2.672], [9.416, 1.338, 0.978], [8.033, 0.687, 5.429], [4.23, 2.769, 1.509], [4.138, 8.471, 3.403], [13.028, 11.43, 5.536], [6.478, 13.94, 10.165], [13.031, 6.977, 6.1], [4.576, 0.572, 6.862], [14.27, 2.414, 9.973], [1.698, 9.852, 5.993], [2.392, 6.197, 0.61], [10.383, 1.571, 11.771], [4.235, 12.224, 1.751], [14.576, 6.036, 11.918], [8.054, 11.893, 2.848], [3.146, 7.584, 9.356], [3.951, 13.929, 14.159], [13.096, 10.096, 12.768], [7.766, 7.35, 0.095], [3.759, 0.71, 11.654], [13.45, 12.236, 1.289], [10.796, 12.349, 11.311], [5.934, 13.636, 3.384], [2.993, 12.292, 5.933], [14.044, 7.803, 9.872], [10.155, 13.66, 0.112], [6.652, 2.131, 13.258], [10.084, 5.101, 13.159], [5.783, 9.878, 6.431], [6.395, 6.072, 5.435], [3.316, 11.821, 9.941], [13.772, 11.87, 8.153], [3.554, 4.821, 12.656], [0.856, 6.627, 7.995], [0.799, 0.525, 1.543], [10.367, 9.648, 8.21], [10.246, 9.97, 0.617], [0.195, 14.357, 7.829], [13.013, 7.046, 0.093], [0.487, 4.19, 0.521], [10.806, 0.145, 8.259], [13.45, 0.031, 13.53]]}}, "notes_on_the_results": {"why_null": "Values of youngs_modulus_gpa, bulk_modulus_gpa and shear_modulus_gpa that aren't known to be sound are left out."}, "run_times": ["melt and quench on a learned NEP in LAMMPS, and an anneal on PET-MAD-S 1.6, of which only 4 hot melts are used here, 6 runs (100 atoms): 926 to 1,060 s each on 4 vCPUs (AMD EPYC).", "r²SCAN+rVV10 dynamics in the DFT code, for one of a quench's four stages, 16 runs (100 atoms): 154 to 243 s each on one H100.", "r²SCAN+rVV10 relaxation, 4 runs (100 atoms): 200 to 348 s each on 8 vCPUs (Intel Xeon).", "r²SCAN optical spectrum and HSE06 levels in the DFT code, 4 runs (100 atoms): 124 to 478 s each on 16 vCPUs (AMD EPYC, Intel Xeon).", "r²SCAN+rVV10 elastic constants in the DFT code, with the ions' moves proposed by the learned potential PET-MAD-S 1.6, 4 runs (100 atoms): 208 to 424 s each on 16 vCPUs (AMD EPYC, Intel Xeon).", "r²SCAN response to a field in the DFT code, 4 runs (100 atoms): 22 to 36 s each on one H100.", "r²SCAN+rVV10 force constants in the DFT code, along moves proposed by the learned potential PET-MAD-S 1.6, 4 runs (100 atoms): 155 to 231 s each on 16 vCPUs (AMD EPYC, Intel Xeon)."]}